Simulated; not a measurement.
{"formula": "Y2RuCu", "space_group": "Fm-3m", "property": "Bader charges", "method": {"name": "r²SCAN, with Bader's analysis of the density", "program": "our DFT code", "known_error": "In our tests on over 100 crystals, our DFT code's and VASP's mean charges of an element differed by 0.01 e in the median, and by about 0.3 e at most, in perchlorates, where our DFT code's match a calculation with all the electrons."}, "notes": ["A Bader charge is not an oxidation state: in a salt it's usually smaller, and in an alloy it also counts how the atoms share the space.", "Our own script averages the atoms' charges, and gives any maximum of the density on a bond between two like atoms of a non-metal or metalloid to those atoms.", "Electrons between the atoms, as in an electride, count as an atom's unless the density has a maximum there."], "values": {"mean_charges_e": {"Y": 1.51, "Ru": -1.98, "Cu": -1.04}, "mean_basin_volumes_Å3": {"Y": 15.4, "Ru": 28.6, "Cu": 20.8}}, "structure": {"cell": {"a": 6.846}, "sites": [["Y", "8c", 0.25, 0.25, 0.25], ["Ru", "4a", 0, 0, 0], ["Cu", "4b", 0.5, 0.5, 0.5]], "relaxed_in": "r²SCAN", "starting_structure": "a calculated one from the Open Quantum Materials Database"}, "ground_state": {"method": "r²SCAN", "program": "our DFT code", "energy_above_hull_meV_per_atom": 10, "magnetic_order": "none"}, "notes_on_the_results": {"notes": ["The remaining notes are on the crystal's structure and ground state.", "The crystal lies 10 meV per atom above another structure of this formula, one from OQMD in space group P4/mmm."]}, "run_times": {"this_property": ["Our DFT code, r²SCAN single point with Bader charges (4 atoms, 14×14×14 k-mesh): 9 s on 4 vCPUs (AMD EPYC)."]}}